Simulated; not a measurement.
{"property": "binding energies and charge levels of a defect pair", "host": "wurtzite GaN", "formula": "GaN", "space_group": "P6_3mc", "defect": "Ca on a site of Ga next to an interstitial Li", "symbol": "Ca_Ga–Li_i", "method": "The defects' values and the gaps are calculated by DFT, and not measured. The main ones are the hybrid HSE06's, with r²SCAN's beside them where those were obtained. The program is the DFT code, a plane-wave PAW code, at 420 eV, with one mean-value k-point in each supercell. In every functional the cell is held at r²SCAN's lattice, and the host's sites and the distances between them are r²SCAN's. At each charge r²SCAN relaxed many starts in the small cell (sites, bonds made or broken, spins and random moves), and the best of those in the main cell. HSE06 then relaxed the best few at the charges that might be stable, with further starts where a carrier might settle on one atom. Charged cells have Kumagai and Oba's correction (Phys. Rev. B 89, 195205), by our own code, with the static permittivity. Band edges are the perfect crystal's in the same functional, a hybrid's from a coarse mesh plus r²SCAN's change to a fine one, and they aren't shifted to the measured gap. As a check of the size, r²SCAN's lowest structures were relaxed again in the large cell. There is no spin–orbit coupling, dispersion term or vibrational energy. Each run's spin is collinear and fixed. Open shells with no net spin were tried only on dangling bonds in a covalent crystal, or where some moments had turned over by themselves. Holes on separate anions were mostly tried only with parallel spins, so their net spin is undecided.", "known_error": "Against 60 measured levels of pairs, most of them in Si and none a deep one in an oxide, this method's HSE06 missed by 0.09 eV on average and by at most 0.42, so close levels or spins may be in the wrong order, and 14 of the 60 came out metastable or at or beyond a band's edge. Against 18 measured binding energies HSE06 missed by 0.21 eV on average and by at most 0.74, nearly always binding too strongly. Other functionals' values weren't checked against measurements. Levels in wide-gap oxides and nitrides are probably less sure, since they move with the share of exact exchange. The large cell moved about 95% of r²SCAN's levels and bindings by 0.09 eV or less, though it tends to move a layered host's further. Searching 61 defects again, with three times the random moves, found a lower state in HSE06 for 5 of them, by 0.2 to 0.5 eV, and at 7 of 183 stable charges.", "definitions": "The two parts are nearest neighbours of their kinds of site, and an interstitial lies beside its partner or on an atom beside it. A binding energy is the separate parts' energy less the pair's, so it's positive where they attract. At a fixed charge the parts share it in the cheapest way that their counted states allow, which may leave a hole (h⁺) or an electron (e⁻) to the crystal. At a given Fermi level each has its own stable charge, and electrons come and go at that level. A neutral defect is the lowest of its neutral state and its charged ones with their carriers given to the crystal, at the band's edge or self-trapped. Each charge has the lowest sites, shape and spin that were found for it, so a level may join states on unlike sites. Levels are thermodynamic. Stable charges, structures and unlabelled values are HSE06's. A level at or just beyond an edge is of a localised state, and may lie inside the real gap, above all where HSE06's is too narrow. Another functional's values are for the same charges, from its own valence band, and may lie outside its own gap. They're left out where no such state was obtained in it, or its lowest isn't counted. A state isn't counted if a carrier has over 30% of its weight spread on the far half of the atoms, so shallow, hydrogen-like levels are missing, and such a donor or acceptor shows as charged across the gap. Nor is one in which the host breaks down at an extreme charge, by joining its anions with more holes than the parts bring or by further atoms leaving their sites, though most that have a milder charge's shape do count, as do most pairs with v_O at +2. Such states weren't searched in full. A state's energy is its cell's less the perfect cell's, with its electrons exchanged at the valence band's top and no reservoir for its atoms. Its nearest atoms are in Å from its middle. An atom's moment is the spin in its share of the cell, which can be a neighbour's dangling bond's. A small v is a vacancy.", "notes_with_values_in_HSE06_unless_they_name_another_method": [], "band_gap_eV": {"HSE06": 3.2, "r2SCAN": 2.35}, "binding_energies": {"at_fixed_charge": [{"reaction": "Ca_Ga(0) + Li_i(+1) → Ca_Ga–Li_i(+1)", "binding_eV": {"HSE06": 0.31, "r2SCAN": 0.26, "r2SCAN_in_the_large_cell": 0.29}}, {"reaction": "Ca_Ga(-1) + Li_i(+1) → Ca_Ga–Li_i(0)", "binding_eV": {"HSE06": 0.52, "r2SCAN": 0.5, "r2SCAN_in_the_large_cell": 0.5}}], "by_fermi_level_in_HSE06": [{"fermi_level": "the valence band's top", "reaction": "Ca_Ga(+1) + Li_i(+1) + e⁻ → Ca_Ga–Li_i(+1)", "binding_eV": {"HSE06": 0.28}}, {"fermi_level": "mid-gap", "reaction": "Ca_Ga(-1) + Li_i(+1) → Ca_Ga–Li_i(0)", "binding_eV": {"HSE06": 0.52}}, {"fermi_level": "the conduction band's bottom", "reaction": "Ca_Ga(-1) + Li_i(+1) → Ca_Ga–Li_i(0)", "binding_eV": {"HSE06": 0.52}}], "between_neutral_defects_in_HSE06": {"binding_eV": {"HSE06": 3.23}, "with_their_carriers_in_the_crystal": ["Li_i(+1)"]}}, "stable_charges_in_HSE06": [1, 0], "charge_transition_levels": [{"transition": "(+1/0)", "above_valence_band_eV": {"HSE06": 0.28, "r2SCAN": -0.08, "r2SCAN_in_the_large_cell": -0.05}, "below_conduction_band_in_HSE06_eV": 2.92}], "parts_alone": {"Ca_Ga": {"stable_charges_in_HSE06": [1, 0, -1], "charge_transition_levels": [{"transition": "(+1/0)", "above_valence_band_eV": {"HSE06": 0.03}, "below_conduction_band_in_HSE06_eV": 3.17}, {"transition": "(0/-1)", "above_valence_band_eV": {"HSE06": 0.49, "r2SCAN": 0.16, "r2SCAN_in_the_large_cell": 0.16}, "below_conduction_band_in_HSE06_eV": 2.71}]}, "Li_i": {"stable_charges_in_HSE06": [1], "charge_transition_levels": []}}, "states": [{"method": "HSE06", "charge": 1, "stable_for_fermi_levels_eV": [0.0, 0.28], "net_spin_μB": 1, "structure": "One Ca lies 0.37 Å from a 4-fold site of Ga, with 5 N at 2.17 to 2.88 Å and 1 Li at 2.47 Å. One Li lies between the sites, with 3 N at 1.95 to 2.01 Å, 5 Ga at 2.34 to 2.46 Å and 1 Ca at 2.47 Å. Those two atoms are 2.47 Å apart. Its largest moments, in μB, are 0.77 on N.", "energy_eV": {"HSE06": 1762.051}, "of_which_Kumagai_Oba_correction_eV": 0.213, "nearest_atoms": ["Ca 0.88 -0.51 -0.69", "Li -0.88 0.51 0.69", "N 0.61 -0.35 1.61", "N -0.94 2.35 1.49", "N -2.51 -0.35 1.49", "N 2.71 -1.55 -1.24", "N -1.12 -1.35 -1.10", "N 0.62 1.65 -1.10", "Ga -0.96 2.52 -0.51", "Ga -2.67 -0.42 -0.51", "Ga -0.94 -1.35 2.22", "Ga 0.71 1.49 2.22", "Ga -2.58 1.49 2.19", "N -2.53 1.47 -1.06"], "next_state_found": {"method": "HSE06", "higher_by_eV": {"HSE06": 0.1}, "net_spin_μB": 1, "structure": "One Li lies between the sites, with 3 N at 1.86 to 1.93 Å and 6 Ga at 2.27 to 2.42 Å. One Ca lies on a 4-fold site of Ga, with 4 N at 2.20 to 2.26 Å. Those two atoms are 4.08 Å apart. Its largest moments, in μB, are 0.77 on N."}}, {"method": "HSE06", "charge": 0, "stable_for_fermi_levels_eV": [0.28, 3.2], "net_spin_μB": 0, "structure": "One Li lies between the sites, with 3 N at 1.84 to 1.93 Å and 6 Ga at 2.27 to 2.43 Å. One Ca lies on a 4-fold site of Ga, with 4 N at 2.21 to 2.23 Å. Those two atoms are 4.07 Å apart.", "energy_eV": {"HSE06": 1762.326}, "of_which_Kumagai_Oba_correction_eV": 0, "nearest_atoms": ["Li -1.66 -0.95 -0.68", "Ca 1.66 0.95 0.68", "N -0.18 -0.10 -0.01", "N -3.15 0.01 0.06", "N -1.57 -2.73 0.06", "N 1.66 3.06 0.00", "N 3.49 -0.10 0.00", "N 1.65 0.95 2.92", "Ga -3.22 0.10 -1.95", "Ga -1.52 -2.83 -1.95", "Ga -3.21 -1.85 0.79", "Ga 0.10 0.06 -1.93", "Ga 0.07 -1.85 0.76", "Ga -1.57 0.99 0.76", "N -3.10 -1.79 -2.48", "N -1.55 0.95 -2.51", "N 0.05 -1.82 -2.51"], "next_state_found": {"method": "HSE06", "higher_by_eV": {"HSE06": 0.04}, "net_spin_μB": 0, "structure": "One Ca lies on a 4-fold site of Ga, with 5 N at 2.15 to 2.93 Å and 1 Li at 2.43 Å. One Li lies between the sites, with 3 N at 1.96 to 1.99 Å, 5 Ga at 2.35 to 2.43 Å and 1 Ca at 2.43 Å. Those two atoms are 2.43 Å apart."}}], "search": {"charges_tried": [-2, -1, 0, 1, 2, 3, 4], "r2SCAN_relaxations_in_the_small_cell": 365, "r2SCAN_relaxations_in_the_main_cell": 24, "HSE06_relaxations": 8}, "host_crystal": {"lattice": "relaxed in r²SCAN", "primitive_cell_Å": ["3.1830 0.0000 0.0000", "-1.5915 2.7566 0.0000", "0.0000 0.0000 5.1833"], "atoms_Å": ["Ga 0.0000 1.8377 0.0001", "Ga 1.5915 0.9189 2.5917", "N 0.0000 1.8377 1.9530", "N 1.5915 0.9189 4.5447"], "static_permittivity_in_r2SCAN_xx_yy_zz": [9.6, 9.6, 10.6], "supercells": {"small": {"atoms": 72, "nearest_image_Å": 9.9}, "main": {"atoms": 156, "nearest_image_Å": 12.6, "matrix": [[3, -1, 1], [-2, -3, 2], [1, -2, -2]], "k_point": [0.23, 0.27, 0.25]}, "large": {"atoms": 312, "nearest_image_Å": 16.4}}}, "run_times": ["search of many r²SCAN relaxations, four at a time, in the small cell, 11 runs (72 to 73 atoms): 681 to 2,099 s each on 16 vCPUs (AMD EPYC, Intel Xeon).", "r²SCAN relaxation, in the main cell, 25 runs: 49 to 242 s each on 8 vCPUs (AMD EPYC).", "HSE06 band edges, in the primitive cell (4 atoms): 11 s on 32 vCPUs (AMD EPYC).", "r²SCAN band edges, in the primitive cell, 2 runs (4 atoms): 6 to 9 s each on 32 vCPUs (AMD EPYC).", "HSE06 relaxation, in the main cell, 9 runs: 6 to 21 s each on one H100.", "r²SCAN relaxation, in the large cell: 58 s on 32 vCPUs (AMD EPYC).", "r²SCAN relaxation, in the large cell, 2 runs: 6 to 10 s each on one H100."]}